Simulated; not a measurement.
{"formula": "Co3Ir", "space_group": "Pmmm", "property": "magnetic ground state among collinear orders", "method": {"name": "r²SCAN", "program": "dft", "known_error": "On metals of V to Ni other than oxides and halides in our tests, it told rightly whether a magnet has a net moment or is an antiferromagnet in 82 of 96, made strong magnets' net moments 14% too large on average, and gave moments to 13 of 22 that have no magnetic order. Its competing phases and elements may have used any of our builds. Put on one zero, their energies agreed within 0.13 meV per atom in nine of ten, but about one magnetic run in fifty ended in another state."}, "notes": ["The moments are spins alone, and a site's is that within a sphere whose radius is about 0.4 of its atom's shortest bond.", "A label such as Co1 counts that element's sites, in the structure's order.", "The values with spin–orbit coupling rest on a further run, with no atom moved and the spins started along c. All the others leave it out.", "Moments that are too large can reverse the polarisation's sign, as they do in iron.", "r²SCAN puts the magnetic metals Cr, Fe and Co too low in energy beside many of their compounds, so one that has been made can seem unstable, most of all where that element is among its competing phases.", "In our tests r²SCAN made most magnetic metals' net moments too large, a few by over half. A weak moment can be several times too large, and even a large one may not be real.", "The magnetic orders were compared without spin–orbit coupling, which is strong on Ir, and can change which is lowest."], "caution": "Some of these results are doubtful; see the notes after them.", "structure": {"cell": {"a": 2.632, "b": 3.532, "c": 5.17}, "sites": [["Co", "1a", 0, 0, 0], ["Co", "2t", 0.5, 0.5, 0.2372], ["Ir", "1c", 0, 0, 0.5]], "relaxed_in": "r²SCAN", "starting_structure": "a calculated one from the Alexandria database"}, "values": {"magnetic_order": "ferromagnetic", "kind_of_order_is_decided_in_this_method": true, "net_moment_μB_per_formula_unit": 6.81, "magnetisation_T": 1.65, "site_moments_μB": {"Co1": 2.05, "Co2": 2.1, "Ir": 0.85}, "spin_polarisation_at_fermi_level_percent": -56, "with_spin_orbit": {"sizes_of_spin_moments_μB": {"Co": 2.07, "Ir": 0.81}, "net_spin_moment_μB_per_formula_unit": 6.73}, "without_it_on_the_same_k_points": {"sizes_of_spin_moments_μB": {"Co": 2.08, "Ir": 0.85}, "net_spin_moment_μB_per_formula_unit": 6.8}, "list_of_orders": [{"order": "parallel spins", "energy_meV_per_magnetic_atom": 0}, {"order": "spins opposed in none of the Co2–Co2 pairs at 2.45 Å, none of the Co1–Co2 pairs at 2.52 Å, none of the Co1–Co1 pairs at 2.63 Å and all of the Co2–Co2 pairs at 2.72 Å (no moment on Ir)", "energy_meV_per_magnetic_atom": 27}, {"order": "spins opposed in none of the Co2–Co2 pairs at 2.45 Å, half of the Co1–Co2 pairs at 2.52 Å, none of the Co1–Co1 pairs at 2.63 Å and none of the Co2–Co2 pairs at 2.72 Å (0.2 μB on Ir)", "energy_meV_per_magnetic_atom": 156}, {"order": "spins opposed in all of the Co2–Co2 pairs at 2.45 Å, half of the Co1–Co2 pairs at 2.52 Å, none of the Co1–Co1 pairs at 2.63 Å and all of the Co2–Co2 pairs at 2.72 Å (0.2 μB on Ir)", "energy_meV_per_magnetic_atom": 204}]}, "ground_state": {"method": "r²SCAN", "program": "dft", "energy_above_hull_meV_per_atom": 45}, "notes_on_the_results": {"notes": ["By their coarse meshes of k-points, the list's energies can be several meV off.", "The polarisation is averaged over about 0.1 eV, and is negative since it favours the minority spin.", "Another structure of this formula, one built by analogy with a form of Mn₃Ir, in space group P6_3/mmc, lies 29 meV per atom below the crystal.", "This is the lowest state found from 24 collinear starts. The list's distances and energies, per Co, are from rougher runs with fewer k-points, on the structure relaxed from parallel spins. With the two compared states relaxed and with the full k-points, the best other state lies 20 meV per Co higher. The list leaves out further states, from +190 up.", "The best other state, which lay at +27 meV per Co in the rougher runs, has relaxed into a structure that differs from the ground state's by a strain of up to 2.1% and shifts of up to 0.02 Å. A start with parallel spins that is relaxed from there reaches no clearly lower form."]}}